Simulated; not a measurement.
{"material": "amorphous Si₄₄B₃₇P₁₉ oxide", "nominal_atomic_percent": {"B": 12.71, "O": 65.64, "P": 6.53, "Si": 15.12}, "how_its_cells_were_made": "The learned potential PET-MAD-S 1.6 cooled 6 melts of about 99 atoms (starting temperature 4300 to 4500 K) at 120 K/ps, with its pressure corrected to DFT's, to 45% of their starting temperature, and then to 300 K in a few ps. VASP, in r²SCAN+rVV10 without spin, then relaxed each glass's atoms and volume at 0 K. Springs kept the hot anions from pairing. So fast a quench leaves more disorder than a real glass has, and the composition may really crystallise or unmix.", "cells": 6, "density": {"method": "The volume that VASP's r²SCAN+rVV10 gave after the learned potential's quench.", "known_error": "It was 4% from the measured density (root mean square) in 45 oxide glasses and dense films.", "g_per_cm3": 2.13}, "thermal_conductivity": {"method": "Calculated by the harmonic theory of Allen and Feldman, in r²SCAN+rVV10 without spin, by our plane-wave PAW DFT code. That relaxed each cell's atoms again at its volume, to 0.003 eV/Å, and found its force constants by perturbation theory, at 500 eV and Γ. They were interpolated to 4×4×4 wavevectors, with the long-ranged forces of the Born charges. A mode's diffusivity sums its couplings to the others by the heat flux, and we gave that sum's delta function a Gaussian's standard deviation of 1.7 to 1.8 meV, which is four spacings of the lower half of the modes. The modes have Bose–Einstein statistics, and the structure is frozen at every temperature. Anharmonicity, the long free paths of sound waves, any electrons' heat and a film's interfaces are left out.", "known_error": "It usually reads low, and it failed its check on films. For about 55 bulk oxide glasses at room temperature, it gave a median 0.8 of the measured value, and 0.65 to 1.1 for eight in ten. About a quarter of those were measured as diffusivities, which we multiplied by our own heat capacities. For 19 oxide and nitride films the median was 0.8 too, but that range was 0.5 to 1.6, and it predicted the changes between one laboratory's films no better than assuming none. In–Zn and In–Ga–Zn oxides read 0.45 to 0.75, and no oxide of Hf or Zr could be checked. Other temperatures are nearly unchecked, and the cold values can be much lower still, as Si₃N₄'s was at 100 K.", "numerical_tests": "In tests on three to fourteen oxide cells each, other k-points, a higher cutoff or HSE06 moved the value at 300 K by under 2%. Twice the atoms moved Al₂O₃'s by 2%, and SiO₂'s by −1 ± 8%. VASP's force constants, with our own sum, agreed within 3% in two cells.", "cautions": ["Some of these results are doubtful; see the notes after them."], "at_300_k_w_per_m_k": 0.685, "its_standard_error_over_the_cells": 0.03, "by_cell_at_300_k_w_per_m_k": {"1": 0.757, "2": 0.779, "3": 0.566, "4": 0.627, "5": 0.676, "6": 0.704}, "thermal_diffusivity_at_300_k_mm2_per_s": 0.418, "by_temperature_w_per_m_k": {"100 K": 0.348, "150 K": 0.472, "200 K": 0.563, "250 K": 0.631, "300 K": 0.685, "400 K": 0.762, "500 K": 0.815, "600 K": 0.851}, "notes_on_the_results": {"cautions": ["In cell 1, some interpolated modes away from Γ are imaginary, and are left out."]}}, "minimum_thermal_conductivity": {"method": "Cahill and Pohl's formula, for comparison, with the speeds of sound from Voigt's averages of VASP's r²SCAN+rVV10 elastic constants. For those a learned potential proposed how the ions follow a strain.", "known_error": "For about 75 oxides and nitrides, the value at 300 K was a median 1.0 times the measured one, and 0.7 to 1.6 for eight in ten. Such cells' Young's moduli average about a fifth under the measured ones, so the speeds are probably a tenth low.", "longitudinal_and_transverse_speeds_km_per_s": [4.98, 3.0], "at_300_k_w_per_m_k": 0.94, "at_high_temperature_w_per_m_k": 1.0}, "thermodynamics": {"method": "Our harmonic sums over the same r²SCAN+rVV10 modes of our DFT code, at constant volume.", "known_error": "They weren't checked against measurements. They leave out anharmonicity, expansion, the glass transition and the configurational entropy.", "heat_capacity_j_per_g_k": {"100 K": 0.287, "150 K": 0.434, "200 K": 0.562, "250 K": 0.673, "300 K": 0.769, "400 K": 0.922, "500 K": 1.03, "600 K": 1.11}, "vibrational_entropy_at_300_k_j_per_k_and_mole_of_atoms": 14.0, "zero_point_energy_mev_per_atom": 114.0}, "vibrations": {"method": "Our sums over the same harmonic r²SCAN+rVV10 modes and Allen–Feldman diffusivities of our DFT code, with the cells pooled. A participation ratio is 1 where all atoms share a mode's energy equally.", "known_error": "They weren't checked against measurements. In four cells of various glasses, VASP's wavenumbers agreed within about 5 cm⁻¹ (root mean square). So small a cell describes the lowest band poorly, and overstates a localised mode's participation ratio.", "columns": ["per cent of the modes", "their mean diffusivity in mm²/s", "per cent of the conductivity at 300 K", "their mean participation ratio at Γ", "per cent of the infrared intensity at Γ, by the Born charges of every cell"], "by_wavenumber_per_cm": {"0 to 100": [7.7, 0.709, 23.2, 0.46, 0.1], "100 to 200": [10.7, 0.553, 24.3, 0.43, 0.2], "200 to 300": [9.5, 0.476, 17.2, 0.43, 0.5], "300 to 400": [10.7, 0.374, 13.5, 0.43, 2.1], "400 to 500": [10.5, 0.296, 9.1, 0.43, 6.3], "500 to 600": [6.5, 0.241, 3.9, 0.35, 3.9], "600 to 700": [7.2, 0.226, 3.2, 0.24, 3.1], "700 to 800": [5.5, 0.263, 2.3, 0.29, 4.4], "800 to 900": [4.5, 0.136, 0.8, 0.2, 4.5], "900 to 1000": [4.9, 0.109, 0.5, 0.17, 9.1], "1000 to 1100": [5.3, 0.16, 0.6, 0.15, 19.1], "1100 to 1200": [6.1, 0.22, 0.7, 0.19, 15.8], "1200 to 1300": [3.0, 0.127, 0.2, 0.11, 6.6], "1300 to 1400": [4.7, 0.218, 0.3, 0.12, 16.0], "1400 to 1500": [2.7, 0.237, 0.1, 0.09, 7.1], "1500 to 1600": [0.5, 0.179, 0.0, 0.06, 1.0], "1600 to 1700": [0.1, 0.033, 0.0, 0.02, 0.2]}}, "dielectric_response": {"method": "Perturbation theory in r²SCAN+rVV10 by our DFT code, on a shifted 2×2×2 mesh, with the ions' part from the harmonic modes at Γ. One soft mode can dominate that part in a cell, so these are medians over every cell.", "known_error": "These weren't themselves checked against measurements. In 356 oxide cells both constants were a median 2% above those of a method in VASP, whose static constant erred by about 25% against measured oxides. That one was 1.6 to 1.8 times too high for five of nine films with much La or Zr, and only 0.4 to 0.6 of the four highest measured constants, those of Nb₂O₅, SrTa₂O₆, LaLuO₃ and a bismuth borate.", "electronic_dielectric_constant": 2.15, "static_dielectric_constant": 3.8, "mean_born_charges_e": {"B": 2.3, "O": -1.53, "P": 3.37, "Si": 3.29}}, "run_times": ["r²SCAN+rVV10 relaxation, perturbation theory with a field and Allen–Feldman sums in our DFT code, 6 runs (96 to 102 atoms): 300 to 453 s each on 16 vCPUs (AMD EPYC)."]}